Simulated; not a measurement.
{"formula": "SrSc2Ni3", "space_group": "P4/mmm", "property": "optical response and colour of a metal", "method": {"name": "r²SCAN", "program": "dft", "known_error": "In our tests on 21 metals, its reflectance near 633 nm missed the measured one by 4 percentage points in the median, but by 19 to 28 in copper, TiN and AuAl₂, and in an earlier test by 38 in VN."}, "notes": ["The spectrum is that of independent particles, without local fields or spin–orbit coupling. The free electrons' damping isn't calculated, but taken as 0.1 eV. The transitions between bands are smeared by 0.1 eV, and their lifetimes, which would smooth peaks and dips, are left out.", "A reflectance is a flat surface's at normal incidence, and the colour is that of its mirror reflection in daylight. They and ε are means over polarisations. The film is free-standing and has that mean ε, and the sunlight is AM1.5G. The sphere is far smaller than the wavelength, and a value for a range is a mean over photon energy.", "The lowest plasmon is taken as the first energy at which ε₁ rises through zero with an ε₂ under 2, or under 5 if that zero is sharp. The strongest peak of energy loss can lie far higher. Over 8 eV ε₁ often grazes zero, so the plasmon can be many eV wide, and another zero could have counted. Its energy hasn't been tested against measurement."], "structure": {"cell": {"a": 3.262, "c": 10.086}, "sites": [["Sr", "1a", 0, 0, 0], ["Sc", "2g", 0, 0, 0.3467], ["Ni", "1d", 0.5, 0.5, 0.5], ["Ni", "2h", 0.5, 0.5, 0.2222]], "relaxed_in": "r²SCAN", "starting_structure": "a guess, made by putting other elements into a known structure and scaling its cell"}, "values": {"unscreened_plasma_energy_of_free_electrons_eV": 5.02, "least_unscreened_plasma_energy_over_polarisations_eV": 4.11, "polarisation_of_plasmon_and_onset": "across c", "lowest_plasmon_eV": 11.81, "interband_onset_eV": null, "reflectance_percent": {"450 nm": 40, "550 nm": 47, "633 nm": 49, "650 nm": 51}, "permittivity_at_633_nm": {"ε1": -2.9, "ε2": 9.9}, "interband_ε2": {"0.5 eV": 45, "0.75 eV": 33, "1 eV": 26, "1.25 eV": 23, "1.5 eV": 13, "2 eV": 9.7, "3 eV": 9.6, "5 eV": 7.7}, "plasmonic_quality_−ε1/ε2_at_633_nm": 0.29, "colour_CIELAB": {"L*": 73, "a*": 1, "b*": 7, "C*": 7}, "sunlight_absorbed_by_an_opaque_piece_percent": 40, "daylight_through_a_10_nm_film_percent": 41, "width_of_hyperbolic_range_eV": 0.0, "absorption_of_a_small_sphere_in_water_um2_per_um3": {"400 to 700 nm": 24, "700 to 1350 nm": 6.8}, "mean_interband_ε2_from_800_to_2500_nm": 26}, "ground_state": {"method": "r²SCAN", "program": "dft", "energy_above_hull_meV_per_atom": 179, "magnetic_order": "none"}, "notes_on_the_results": {"notes": ["The free electrons' plasma energy is 5.02 eV (5.4 across c and 4.1 along c). The plasmon is given for light polarised across c, where the crystal conducts best. That polarisation's ε₁ first rises through zero at 2.44 eV, but with an ε₂ of 8.8 that is too damped to count as a plasmon. The lowest zero that is sharp, or has little loss, is the plasmon at 11.81 eV.", "Up to 8 eV, the mean ε₂ of the transitions between bands has a local peak of 11 at 3.6 eV. For light polarised across c, the ε₂ of the transitions between bands is already over 1 at 0.3 eV, the lowest energy that is looked at, so no onset is given. A clear window, in which it stays under 1 just above the plasmon, is looked for only where the plasmon lies under 5 eV.", "At 633 nm, depending on the polarisation, it reflects 46% across c and 54% along c, a contrast of 8 points.", "Between 0.5 and 5 eV, a small sphere of it in water absorbs with its most prominent peak at 3.24 eV, where its cross-section for each volume is 33 μm² per μm³ and ε is −0.02 + 8.2i for the polarisation that absorbs most. By 5 eV that cross-section has risen further, to 69. The sphere's plasmon needs ε₁ near −3.5 and a small ε₂.", "From 3.63 eV to 4.14 eV, ε₁ is negative for one polarisation and positive for another, and that is the widest of several such stretches. But to count as hyperbolic it has to be larger in size than ε₂ in both, and no such range is 0.05 eV wide. Within that stretch it comes nearest at 3.84 eV, where ε is 1.2 + 9.8i across c and −3.5 + 9.5i along c."]}, "run_times": {"this_property": ["r²SCAN single point with independent-particle optics (6 atoms, 588 k-points, 147-point k-mesh for the optics, 109 bands, k·p interpolation between the k-points): 50 s on 4 vCPUs (AMD EPYC)."]}}